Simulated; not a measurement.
{"formula": "BaPt2Ga2", "space_group": "Fddd", "property": "relaxed structure and formation energy", "method": {"name": "r²SCAN", "program": "our DFT code", "known_error": "On alloys and other crystals with few anions or none in our tests, it missed measured formation enthalpies by 0.05 eV per atom and volumes by 1.5% on average. Its competing phases and elements may have used any of our builds. Put on one zero, their energies agreed within 0.13 meV per atom in nine of ten, but about one magnetic run in fifty ended in another state."}, "notes": ["A learned potential took the relaxation's first steps, and DFT finished it. No distortion of lower symmetry was looked for, except any that an order of spins or orbitals brings, so the crystal may be unstable against one.", "The values with spin–orbit coupling rest on a further run, with no atom moved. All the others leave it out. In our tests on six compounds, our DFT code and VASP differed by 0.01 eV per atom on average in the coupling's effect on the formation energy.", "The hull is built from a list of measured and predicted phases of these elements, in the same method. Most of those were relaxed by a learned potential and then loosely by DFT, which in a few left the potential's cell as it was.", "In our tests the cohesive energies of 22 transition metals missed by 0.4 eV per atom on average, and a compound carries its elements' errors in proportion.", "The states at the Fermi level are averaged over about 0.1 eV.", "The formation energy is relative to bcc Ba, fcc Pt and α-Ga."], "structure": {"origin_choice": 2, "cell": {"a": 6.454, "b": 9.683, "c": 14.786}, "sites": [["Ba", "8a", 0.125, 0.125, 0.125], ["Pt", "16g", 0.125, 0.125, 0.4805], ["Ga", "16f", 0.125, 0.4799, 0.125]], "relaxed_in": "r²SCAN", "before_relaxation": {"source": "a calculated one from the Alexandria database", "space_group": "Fddd", "origin_choice": 2, "cell": {"a": 6.43, "b": 9.802, "c": 15.039}, "sites": [["Ba", "8a", 0.125, 0.125, 0.125], ["Pt", "16g", 0.125, 0.125, 0.4833], ["Ga", "16f", 0.125, 0.4761, 0.125]]}}, "values": {"formation_energy_eV_per_atom": -0.902, "energy_above_hull_meV_per_atom": 18, "cohesive_energy_eV_per_atom": 4.72, "band_gap_eV": 0.0, "states_at_fermi_level_per_eV_per_atom": 0.26, "unenhanced_sommerfeld_coefficient_mJ_per_K2_per_mol_of_atoms": 0.62, "density_g_per_cm3": 9.59, "volume_Å3_per_atom": 23.1, "magnetic_order": "none", "formation_energy_with_spin_orbit_eV_per_atom": -0.875, "band_gap_with_spin_orbit_eV": 0.0, "states_at_fermi_level_with_spin_orbit_per_eV_per_atom": 0.29, "dimensions_of_bonding": 3, "is_polar": false, "nearest_neighbours_Å": {"Pt–Ga": 2.46, "Ba–Pt": 3.3}, "neighbours": {"Ba": "8 Pt (4 at 3.30 and 4 at 3.87 Å) and 6 Ga (2 at 3.44 and 4 at 3.52 Å)", "Pt": "4 Ga (2 at 2.46 and 2 at 2.56 Å), 2 Pt at 2.97 Å and 4 Ba (2 at 3.30 and 2 at 3.87 Å)", "Ga": "4 Pt (2 at 2.46 and 2 at 2.56 Å), 1 Ga at 2.81 Å and 3 Ba (1 at 3.44 and 2 at 3.52 Å)"}, "lowest_mixture_of_other_formulas": [{"formula": "Ba2Pt5Ga4", "space_group": "Fmmm", "share_of_atoms": 0.629, "formation_energy_eV_per_atom": -0.881, "structure_is_from": "Alexandria"}, {"formula": "BaPt2Ga4", "space_group": "Pnma", "share_of_atoms": 0.2, "formation_energy_eV_per_atom": -0.76, "structure_is_by_analogy": true}, {"formula": "BaPtGa", "space_group": "P2_13", "share_of_atoms": 0.171, "formation_energy_eV_per_atom": -0.92, "structure_is_from": "OQMD"}], "energy_above_that_mixture_meV_per_atom": -39}, "notes_on_the_results": {"notes": ["The crystal lies 18 meV per atom above another structure of this formula, one from the Materials Project in space group P2_1/c. That structure has a formation energy of −0.920 eV per atom and 22.9 Å³ per atom, and is listed with 20 atoms in its primitive cell. On its own mesh of k-points, that structure's gap is zero in r²SCAN. The Materials Project or the COD lists a sample in that space group.", "No lower state came from starting with parallel spins.", "Its electrons could fill whole bands, but these overlap the next by at least 0.75 eV."]}, "run_times": {"relaxation_and_ground_state": ["The learned potential PET-MAD, first guess at the structure, which DFT may not use (10 atoms): 13 s on 4 vCPUs (AMD EPYC).", "Our DFT code, r²SCAN single point, 5 runs (10 atoms): from 13 s (144 k-points, light settings) to 26 s (384 k-points) on 4 vCPUs (AMD EPYC), summing to 92 s.", "Our DFT code, r²SCAN relaxation (10 atoms, 189 k-points, 6 steps): 18 s on 16 vCPUs (AMD EPYC).", "Our DFT code, r²SCAN single point with band energies (10 atoms, 192 k-points, bands at 177 k-points): 15 s on 16 vCPUs (AMD EPYC).", "Our DFT code, r²SCAN single point with density of states (10 atoms, 5×5×5 k-mesh, 10×10×10 k-mesh for the density of states): 14 s on 16 vCPUs (AMD EPYC).", "Our DFT code, r²SCAN+SOC single point with density of states (10 atoms, 5×5×5 k-mesh, 10×10×10 k-mesh for the density of states): 37 s on 16 vCPUs (AMD EPYC).", "Together these used 29 vCPU-minutes."]}}